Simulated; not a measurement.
{"series": "Selective deposition: a molecule's loss from a layer of butanal on hydroxylated monoclinic ZrO₂(-111), with 4.5 bridging OH per nm², by each co-reactant", "what_changes": "the co-reactant", "about": "These values are gathered from the members' own records, and the series may have further members that aren't given here. A pair of members is compared in the methods that have both. The methods disagree on it if two put it in opposite orders, each by more than any stated margin, and it's otherwise too close to tell if one is within that margin. Signs are counted likewise. A percentage is null where the mean size is within the margin. Agreement between methods doesn't show that they're right.", "quantities": [{"quantity": "the energy of the fastest reaction's top, from the reactants, in eV", "methods_and_checks": ["Each member is the first loss from one small, full layer, of a molecule from its better-held half (or of the nearest pairs, for a disulfide). A molecule's going back as it came is left out of the losses by heat. Which sorts were searched depends on what lies near those molecules, such as a proton of the face's, so a difference between members may be their packings' doing. A lower path, or another reaction altogether, may exist. Plane-wave PAW DFT on slabs in the DFT code. Learned potentials proposed the structures, r²SCAN+rVV10 converged them, and any other method is a single point on those. Energies have no zero-point terms. The fastest of the searched reactions is taken for each member, by transition-state theory at 250 °C and 10 Pa, so its sort can change along the series. No rate can exceed the gas's collisions with a site. A star marks what is bound to the surface, and an amorphous face is one small patch, whose sites may not be typical. A product can fall back until its by-product leaves, or until a further step uses it up, which is assumed to take a second. An H atom that splits off an arriving molecule on a metal is assumed not to return. This method's transition states missed our check against measurements: r²SCAN+rVV10 put 18 of 19, mostly of small molecules on silicon and metals, lower against the gas than experiments do, and was off by 0.38 eV on average (76% of their mean size, or 3.7 decades in a rate at 250 °C), and rev-vdW-DF2 by 0.30 eV (59%). A second check judged r²SCAN+rVV10's mean errors by pass marks that we fixed beforehand. Its measurements are mostly of small molecules, and its desorptions mostly of weakly bound ones, near 200 K. The 55 free-energy barriers to desorption from metals were 22% off, mostly too high, which passes, but is no better than guessing one value for all (rev-vdW-DF2 was 30% off, mostly too low, and misses). Without Au and Ag r²SCAN+rVV10's error is 32%, which would miss. The 31 on bare oxides and graphite were 18% off, which passes (rev-vdW-DF2 was 29% off, and misses). The 20 prefactors of desorption were 1.5 decades off, mostly too high, which only just passes, but is no better than guessing one value for all. The 16 free-energy barriers to a first reaction on metals were 26% off, mostly too low, which misses (rev-vdW-DF2 was 26% off, mostly too low, and misses). The 14 free-energy barriers to a layer's decomposition on metals were 51% off, mostly too high, which misses, and is no better than guessing one value for all (rev-vdW-DF2 was 50% off, and misses). The worst was four times too high, in a perfect layer that left its fragments no free site, and 3 more layers gave no value. The 10 chances that a precursor reacts at a collision were 4.2 decades off, too high in 8, which misses, and is no better than guessing one value for all (rev-vdW-DF2 was 4.0 decades off, too high in 8, and misses). About half of those references are our estimates from the dose that saturates a face, whereas the calculation is for its best site. The 12 chances that H₂ or CH₄ reacts at a collision with a metal were 1.6 decades off, too high in 12, which passes (rev-vdW-DF2 was 1.0 decades off, too high in 10, and passes). The 43 full layers' densities were 27% off, which misses. On metals the outcome was right for 42 of 43 molecules that react on heating, and 18 of 27 that leave whole, which misses. Another 5 of its slowest cases hadn't ended. No rate was checked for a precursor of Mo, Ru or Hf, on a native oxide, or for any precursor on a layer. These are calculated steps on ideal slabs, and no forecast of whether or where a film grows, even where the methods agree. A rule that we built on such steps called 22 of 50 published cases of selective deposition rightly (44%), where always saying “no selectivity” gets 25."], "members": [{"member": "H₂ [hydrogen]", "note": "C₄H₉O₂* + H₂ → C₄H₁₀O₂ + H*. In r²SCAN+rVV10 its products lie 1.50 eV above that top, which can matter more to its rate.", "r²SCAN+rVV10": 1.17, "rev-vdW-DF2": 1.2, "optB88-vdW": 1.24, "HSE06-D3(BJ)": 1.15, "ωB97M-V": 1.29}]}, {"quantity": "the fastest reaction's barrier from the bound molecule, in eV", "methods_and_checks": ["Each member is the first loss from one small, full layer, of a molecule from its better-held half (or of the nearest pairs, for a disulfide). A molecule's going back as it came is left out of the losses by heat. Which sorts were searched depends on what lies near those molecules, such as a proton of the face's, so a difference between members may be their packings' doing. A lower path, or another reaction altogether, may exist. Plane-wave PAW DFT on slabs in the DFT code. Learned potentials proposed the structures, r²SCAN+rVV10 converged them, and any other method is a single point on those. Energies have no zero-point terms. The fastest of the searched reactions is taken for each member, by transition-state theory at 250 °C and 10 Pa, so its sort can change along the series. No rate can exceed the gas's collisions with a site. A star marks what is bound to the surface, and an amorphous face is one small patch, whose sites may not be typical. A product can fall back until its by-product leaves, or until a further step uses it up, which is assumed to take a second. An H atom that splits off an arriving molecule on a metal is assumed not to return. This method's transition states missed our check against measurements: r²SCAN+rVV10 put 18 of 19, mostly of small molecules on silicon and metals, lower against the gas than experiments do, and was off by 0.38 eV on average (76% of their mean size, or 3.7 decades in a rate at 250 °C), and rev-vdW-DF2 by 0.30 eV (59%). A second check judged r²SCAN+rVV10's mean errors by pass marks that we fixed beforehand. Its measurements are mostly of small molecules, and its desorptions mostly of weakly bound ones, near 200 K. The 55 free-energy barriers to desorption from metals were 22% off, mostly too high, which passes, but is no better than guessing one value for all (rev-vdW-DF2 was 30% off, mostly too low, and misses). Without Au and Ag r²SCAN+rVV10's error is 32%, which would miss. The 31 on bare oxides and graphite were 18% off, which passes (rev-vdW-DF2 was 29% off, and misses). The 20 prefactors of desorption were 1.5 decades off, mostly too high, which only just passes, but is no better than guessing one value for all. The 16 free-energy barriers to a first reaction on metals were 26% off, mostly too low, which misses (rev-vdW-DF2 was 26% off, mostly too low, and misses). The 14 free-energy barriers to a layer's decomposition on metals were 51% off, mostly too high, which misses, and is no better than guessing one value for all (rev-vdW-DF2 was 50% off, and misses). The worst was four times too high, in a perfect layer that left its fragments no free site, and 3 more layers gave no value. The 10 chances that a precursor reacts at a collision were 4.2 decades off, too high in 8, which misses, and is no better than guessing one value for all (rev-vdW-DF2 was 4.0 decades off, too high in 8, and misses). About half of those references are our estimates from the dose that saturates a face, whereas the calculation is for its best site. The 12 chances that H₂ or CH₄ reacts at a collision with a metal were 1.6 decades off, too high in 12, which passes (rev-vdW-DF2 was 1.0 decades off, too high in 10, and passes). The 43 full layers' densities were 27% off, which misses. On metals the outcome was right for 42 of 43 molecules that react on heating, and 18 of 27 that leave whole, which misses. Another 5 of its slowest cases hadn't ended. No rate was checked for a precursor of Mo, Ru or Hf, on a native oxide, or for any precursor on a layer. These are calculated steps on ideal slabs, and no forecast of whether or where a film grows, even where the methods agree. A rule that we built on such steps called 22 of 50 published cases of selective deposition rightly (44%), where always saying “no selectivity” gets 25."], "members": [{"member": "H₂ [hydrogen]", "note": "C₄H₉O₂* + H₂ → C₄H₁₀O₂ + H*. In r²SCAN+rVV10 its products lie 1.50 eV above that top, which can matter more to its rate.", "r²SCAN+rVV10": 1.28, "rev-vdW-DF2": 1.3, "optB88-vdW": 1.38, "HSE06-D3(BJ)": 1.27, "ωB97M-V": 1.43}]}, {"quantity": "the fastest reaction's effective free-energy barrier G at 250 °C and 10 Pa, in eV, such that its rate for a site is (kT/h) exp(−G/kT)", "methods_and_checks": ["Each member is the first loss from one small, full layer, of a molecule from its better-held half (or of the nearest pairs, for a disulfide). A molecule's going back as it came is left out of the losses by heat. Which sorts were searched depends on what lies near those molecules, such as a proton of the face's, so a difference between members may be their packings' doing. A lower path, or another reaction altogether, may exist. Plane-wave PAW DFT on slabs in the DFT code. Learned potentials proposed the structures, r²SCAN+rVV10 converged them, and any other method is a single point on those. Energies have no zero-point terms. The fastest of the searched reactions is taken for each member, by transition-state theory at 250 °C and 10 Pa, so its sort can change along the series. No rate can exceed the gas's collisions with a site. A star marks what is bound to the surface, and an amorphous face is one small patch, whose sites may not be typical. A product can fall back until its by-product leaves, or until a further step uses it up, which is assumed to take a second. An H atom that splits off an arriving molecule on a metal is assumed not to return. This method's transition states missed our check against measurements: r²SCAN+rVV10 put 18 of 19, mostly of small molecules on silicon and metals, lower against the gas than experiments do, and was off by 0.38 eV on average (76% of their mean size, or 3.7 decades in a rate at 250 °C), and rev-vdW-DF2 by 0.30 eV (59%). A second check judged r²SCAN+rVV10's mean errors by pass marks that we fixed beforehand. Its measurements are mostly of small molecules, and its desorptions mostly of weakly bound ones, near 200 K. The 55 free-energy barriers to desorption from metals were 22% off, mostly too high, which passes, but is no better than guessing one value for all (rev-vdW-DF2 was 30% off, mostly too low, and misses). Without Au and Ag r²SCAN+rVV10's error is 32%, which would miss. The 31 on bare oxides and graphite were 18% off, which passes (rev-vdW-DF2 was 29% off, and misses). The 20 prefactors of desorption were 1.5 decades off, mostly too high, which only just passes, but is no better than guessing one value for all. The 16 free-energy barriers to a first reaction on metals were 26% off, mostly too low, which misses (rev-vdW-DF2 was 26% off, mostly too low, and misses). The 14 free-energy barriers to a layer's decomposition on metals were 51% off, mostly too high, which misses, and is no better than guessing one value for all (rev-vdW-DF2 was 50% off, and misses). The worst was four times too high, in a perfect layer that left its fragments no free site, and 3 more layers gave no value. The 10 chances that a precursor reacts at a collision were 4.2 decades off, too high in 8, which misses, and is no better than guessing one value for all (rev-vdW-DF2 was 4.0 decades off, too high in 8, and misses). About half of those references are our estimates from the dose that saturates a face, whereas the calculation is for its best site. The 12 chances that H₂ or CH₄ reacts at a collision with a metal were 1.6 decades off, too high in 12, which passes (rev-vdW-DF2 was 1.0 decades off, too high in 10, and passes). The 43 full layers' densities were 27% off, which misses. On metals the outcome was right for 42 of 43 molecules that react on heating, and 18 of 27 that leave whole, which misses. Another 5 of its slowest cases hadn't ended. No rate was checked for a precursor of Mo, Ru or Hf, on a native oxide, or for any precursor on a layer. These are calculated steps on ideal slabs, and no forecast of whether or where a film grows, even where the methods agree. A rule that we built on such steps called 22 of 50 published cases of selective deposition rightly (44%), where always saying “no selectivity” gets 25."], "members": [{"member": "H₂ [hydrogen]", "note": "C₄H₉O₂* + H₂ → C₄H₁₀O₂ + H*. In r²SCAN+rVV10 its products lie 1.50 eV above that top, which can matter more to its rate. In r²SCAN+rVV10 that rate is 10^-17.8 s⁻¹.", "r²SCAN+rVV10": 3.2, "rev-vdW-DF2": 3.05, "optB88-vdW": 3.32, "HSE06-D3(BJ)": 3.09, "ωB97M-V": 3.2}]}]}